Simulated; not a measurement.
{"formula": "KHg(SCN)3", "space_group": "P2_1/m", "property": "phonon spectrum", "method": {"name": "harmonic phonons by finite displacements in r²SCAN", "program": "Our DFT code for the forces and phonopy 4.13 for the interpolation, with our own scripts for the force constants and sums", "known_error": "In our tests of r²SCAN, 11 of 136 crystals with a measured structure had an imaginary mode, and in 7 crystals whose lowest mode was at 20i to 73i cm⁻¹, VASP's lay within 9 cm⁻¹ of it."}, "notes": ["The force constants are from frozen waves at 8 distinct wavevectors, on a superlattice that is at least 8 Å across.", "The LO–TO splitting is from Born charges and ε∞ found by perturbation theory in our DFT code with r²SCAN.", "The optical frequencies at Γ are without the shift of the longitudinal modes.", "The zone's boundary is listed only where a wave doubles the cell.", "The dispersion's lines are in the reciprocal axes of the conventional cell, and run from Γ up to the wave that doubles the primitive cell. A point with * is interpolated, which is least sure for the lowest branches, and can make a real mode imaginary. At ζ = 0 the longitudinal modes have their shift for that direction. On a superlattice under 10 Å across, a low mode with * can be off by half or more, as one was in our test of HfVGe.", "A negative frequency is an imaginary one.", "Wavevectors q are in the reciprocal axes of the conventional cell.", "The values leave out spin–orbit coupling.", "The remaining notes are on the crystal's structure and ground state.", "The gap in r²SCAN is typically 20 to 30% too narrow, by our tests."], "caution": "Some of these results are doubtful; see the notes after them.", "structure": {"cell": {"a": 11.028, "b": 4.073, "c": 11.386, "beta": 115.49}, "sites": [["K", "2e", 0.2118, 0.25, 0.0957], ["Hg", "2e", 0.7753, 0.25, 0.3559], ["C", "2e", 0.4744, 0.25, 0.8559], ["C", "2e", 0.704, 0.25, 0.599], ["C", "2e", 0.9672, 0.25, 0.2146], ["N", "2e", 0.5874, 0.25, 0.8758], ["N", "2e", 0.7665, 0.25, 0.7118], ["N", "2e", 0.9405, 0.25, 0.1037], ["S", "2e", 0.0073, 0.25, 0.3726], ["S", "2e", 0.3145, 0.25, 0.829], ["S", "2e", 0.6063, 0.25, 0.4404]], "relaxed_in": "r²SCAN", "starting_structure": "a measured one from the Crystallography Open Database"}, "values": {"has_imaginary_modes": true, "most_imaginary_frequency_cm-1": -24, "most_imaginary_at": "q = (1/2, 0, 1/2)", "highest_frequency_cm-1": 2182, "optical_frequencies_at_gamma_cm-1": [-20, 14, 29, 31, 31, 42, 49, 52, 58, 59, 63, 73, 77, 82, 86, 87, 93, 97, 97, 97, 109, 112, 116, 121, 122, 126, 131, 132, 136, 147, 147, 153, 161, 165, 171, 237, 241, 274, 280, 436, 441, 442, 449, 450, 453, 454, 454, 464, 466, 473, 475, 742, 742, 748, 748, 754, 755, 2163, 2163, 2166, 2172, 2174, 2175], "highest_longitudinal_frequency_at_gamma_cm-1": 2182, "frequencies_at_zone_boundary_cm-1": {"q = (1/2, 0, 1/2)": [-24, 12, 24, 26, 30, 33, 35, 39, 42, 45, 54, 58, 60, 63, 65, 71, 80, 82, 83, 86, 94, 95, 106, 112, 117, 125, 126, 126, 128, 132, 132, 132, 147, 150, 151, 164, 173, 173, 235, 242, 276, 280, 436, 441, 442, 448, 451, 453, 454, 454, 464, 468, 473, 475, 742, 742, 748, 748, 754, 755, 2162, 2166, 2168, 2170, 2175, 2180], "q = (0, 0, 1/2)": [-18, 8, 17, 21, 26, 29, 33, 37, 38, 48, 52, 57, 58, 63, 66, 74, 84, 85, 88, 88, 94, 96, 101, 113, 118, 125, 126, 126, 129, 130, 131, 140, 148, 151, 152, 160, 163, 176, 237, 241, 275, 280, 436, 441, 442, 448, 451, 453, 453, 454, 464, 467, 472, 475, 742, 742, 748, 748, 754, 755, 2164, 2167, 2167, 2167, 2178, 2181], "q = (1/2, 0, 0)": [-17, 14, 20, 24, 24, 27, 32, 32, 37, 44, 52, 57, 63, 70, 70, 73, 79, 85, 88, 93, 93, 97, 98, 104, 117, 124, 125, 125, 127, 129, 133, 141, 148, 152, 155, 161, 167, 173, 235, 243, 275, 279, 436, 441, 442, 449, 450, 453, 454, 454, 464, 467, 473, 476, 742, 742, 748, 748, 754, 755, 2162, 2165, 2167, 2171, 2175, 2180], "q = (1/2, 1/2, 1/2)": [30, 30, 40, 40, 41, 41, 56, 56, 74, 74, 76, 76, 79, 79, 86, 86, 93, 93, 97, 97, 109, 109, 111, 111, 123, 123, 126, 126, 135, 135, 150, 150, 151, 151, 166, 166, 172, 172, 236, 236, 274, 274, 447, 447, 448, 448, 451, 451, 459, 459, 465, 465, 473, 473, 740, 740, 746, 746, 752, 752, 2158, 2158, 2159, 2159, 2163, 2163], "q = (1/2, 1/2, 0)": [30, 30, 41, 41, 43, 43, 56, 56, 71, 71, 77, 77, 79, 79, 86, 86, 91, 91, 98, 98, 110, 110, 115, 115, 122, 122, 127, 127, 136, 136, 146, 146, 151, 151, 164, 164, 175, 175, 236, 236, 274, 274, 448, 448, 448, 448, 451, 451, 459, 459, 465, 465, 473, 473, 740, 740, 746, 746, 752, 752, 2158, 2158, 2159, 2159, 2163, 2163], "q = (0, 1/2, 0)": [31, 31, 42, 42, 42, 42, 61, 61, 69, 69, 73, 73, 80, 80, 86, 86, 93, 93, 98, 98, 109, 109, 114, 114, 123, 123, 128, 128, 135, 135, 144, 144, 152, 152, 165, 165, 174, 174, 236, 236, 274, 274, 448, 448, 448, 448, 451, 451, 459, 459, 465, 465, 473, 473, 740, 740, 746, 746, 752, 752, 2158, 2158, 2159, 2159, 2163, 2163], "q = (0, 1/2, 1/2)": [32, 32, 40, 40, 42, 42, 63, 63, 71, 71, 74, 74, 76, 76, 85, 85, 92, 92, 96, 96, 107, 107, 115, 115, 123, 123, 128, 128, 133, 133, 150, 150, 150, 150, 166, 166, 172, 172, 236, 236, 274, 274, 447, 447, 449, 449, 451, 451, 459, 459, 465, 465, 473, 473, 740, 740, 746, 746, 752, 752, 2158, 2158, 2159, 2159, 2163, 2163]}, "dispersion_cm-1": {"(ζ, 0, 0)": {"ζ = 0": [-20, 0, 0, 0, 14, 29, 31, 31, 42, 49, 52, 58, 60, 63, 76, 77, 82, 86, 87, 93, 97, 97, 98, 109, 116, 117, 121, 126, 131, 132, 132, 136, 147, 153, 154, 165, 169, 171, 237, 241, 274, 280, 436, 441, 442, 449, 450, 453, 454, 455, 464, 467, 473, 476, 742, 742, 748, 748, 755, 755, 2163, 2163, 2166, 2174, 2175, 2179], "ζ = 1/4*": [-19, 11, 11, 16, 22, 29, 30, 32, 39, 46, 53, 59, 62, 62, 73, 78, 80, 85, 88, 93, 95, 97, 98, 107, 115, 122, 122, 126, 129, 131, 132, 139, 147, 152, 154, 163, 168, 172, 236, 242, 275, 279, 436, 441, 442, 449, 450, 453, 454, 455, 464, 467, 473, 476, 742, 742, 748, 748, 754, 755, 2162, 2165, 2166, 2173, 2175, 2179], "ζ = 1/2": [-17, 14, 20, 24, 24, 27, 32, 32, 37, 44, 52, 57, 63, 70, 70, 73, 79, 85, 88, 93, 93, 97, 98, 104, 117, 124, 125, 125, 127, 129, 133, 141, 148, 152, 155, 161, 167, 173, 235, 243, 275, 279, 436, 441, 442, 449, 450, 453, 454, 454, 464, 467, 473, 476, 742, 742, 748, 748, 754, 755, 2162, 2165, 2167, 2171, 2175, 2180]}, "(0, ζ, 0)": {"ζ = 0": [-20, 0, 0, 0, 14, 29, 31, 38, 42, 49, 57, 58, 59, 63, 73, 77, 82, 86, 87, 93, 97, 97, 97, 109, 112, 116, 122, 126, 131, 131, 136, 147, 147, 153, 157, 161, 165, 171, 237, 241, 274, 280, 436, 441, 442, 449, 450, 454, 454, 455, 464, 466, 473, 475, 742, 742, 748, 748, 755, 755, 2163, 2163, 2166, 2172, 2174, 2175], "ζ = 1/4*": [19, 25, 26, 37, 40, 44, 52, 57, 60, 63, 67, 67, 73, 78, 79, 82, 85, 87, 93, 97, 99, 104, 106, 106, 116, 117, 120, 125, 136, 141, 141, 145, 150, 153, 159, 165, 167, 167, 236, 238, 273, 277, 441, 444, 445, 449, 451, 453, 456, 457, 464, 466, 473, 474, 741, 741, 747, 747, 753, 754, 2160, 2160, 2163, 2166, 2168, 2169], "ζ = 1/2": [31, 31, 42, 42, 42, 42, 61, 61, 69, 69, 73, 73, 80, 80, 86, 86, 93, 93, 98, 98, 109, 109, 114, 114, 123, 123, 128, 128, 135, 135, 144, 144, 152, 152, 165, 165, 174, 174, 236, 236, 274, 274, 448, 448, 448, 448, 451, 451, 459, 459, 465, 465, 473, 473, 740, 740, 746, 746, 752, 752, 2158, 2158, 2159, 2159, 2163, 2163]}, "(0, 0, ζ)": {"ζ = 0": [-20, 0, 0, 0, 14, 29, 31, 31, 42, 49, 52, 58, 59, 63, 73, 77, 83, 86, 87, 93, 97, 97, 97, 109, 116, 121, 122, 126, 131, 132, 136, 140, 147, 148, 153, 165, 169, 171, 237, 241, 275, 280, 436, 441, 442, 449, 451, 453, 454, 455, 464, 466, 473, 475, 742, 742, 748, 748, 755, 755, 2163, 2166, 2166, 2173, 2175, 2182], "ζ = 1/4*": [-19, 5, 6, 17, 24, 30, 31, 32, 40, 48, 52, 57, 60, 63, 67, 78, 84, 84, 87, 93, 94, 96, 99, 111, 116, 123, 124, 126, 130, 131, 133, 141, 147, 149, 152, 164, 165, 174, 237, 241, 275, 280, 436, 441, 442, 449, 451, 453, 454, 455, 464, 467, 473, 475, 742, 742, 748, 748, 754, 755, 2163, 2166, 2167, 2170, 2177, 2182], "ζ = 1/2": [-18, 8, 17, 21, 26, 29, 33, 37, 38, 48, 52, 57, 58, 63, 66, 74, 84, 85, 88, 88, 94, 96, 101, 113, 118, 125, 126, 126, 129, 130, 131, 140, 148, 151, 152, 160, 163, 176, 237, 241, 275, 280, 436, 441, 442, 448, 451, 453, 453, 454, 464, 467, 472, 475, 742, 742, 748, 748, 754, 755, 2164, 2167, 2167, 2167, 2178, 2181]}}, "density_of_states": {"bin_width_cm-1": 200, "percent_of_modes": [57, 6, 18, 9, 0, 0, 0, 0, 0, 0, 9], "percent_imaginary": 0.3}, "mean_frequency_cm-1": null, "zero_point_energy_meV_per_atom": null, "vibrational_entropy_J_per_K_mol_atoms": null, "isochoric_heat_capacity_J_per_K_mol_atoms": null}, "ground_state": {"method": "r²SCAN", "program": "our DFT code", "energy_above_hull_meV_per_atom": 247, "magnetic_order": "none"}, "notes_on_the_results": {"notes": ["There are imaginary modes at 4 of the 8 wavevectors that were calculated. The lowest calculated mode is 24i cm⁻¹ at q = (1/2, 0, 1/2). It has 65% of its kinetic energy on S and 15% on N, and moves the atoms mostly along b. S moves furthest. So the crystal would probably distort at 0 K, unless zero-point motion prevents it. Heat can make such a structure stable, which harmonic phonons can't show.", "The sums over the modes don't count as values, since they need every mode to be real. With every imaginary mode, which is 0.3% of all, taken as a real one of the same size, the sums over the zone give a mean frequency of 418 cm⁻¹, a zero-point energy of 77.8 meV per atom, and at 298 K an entropy of 31.1 and a heat capacity of 19.3 J/(K·mol of atoms). The lowest gap in the spectrum runs from 177 to 234 cm⁻¹."]}, "run_times": {"this_property": ["Our DFT code, r²SCAN single point, 179 runs: from 16 s (22 atoms, 96 k-points) to 2.1 min (44 atoms, 48 k-points) on 16 vCPUs (Intel Xeon), summing to 2.9 h.", "Our DFT code, r²SCAN DFPT permittivity and Born charges with their ground state (22 atoms, 40 k-points, further k-points of its own for the field's response): 49 s on 16 vCPUs (Intel Xeon).", "phonopy, phonon spectrum and thermal properties from given force constants (22 atoms): 5 s on 4 vCPUs (AMD EPYC).", "phonopy, phonon density of states from given force constants (22 atoms): 3 s on 4 vCPUs (AMD EPYC).", "phonopy, phonon dispersion from given force constants (22 atoms): 1 s on 4 vCPUs (AMD EPYC).", "Together these used 46 vCPU-hours."]}}